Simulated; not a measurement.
{"series": "ZrO2 with 2 In on cation sites and 1 anion vacancy, in a cell of 32 formula units, as a (111) film", "what_changes": "the strain", "about": "These values are gathered from the members' own records, and the series may have further members that aren't given here. A pair of members is compared in the methods that have both. The methods disagree on it if two put it in opposite orders, each by more than any stated margin, and it's otherwise too close to tell if one is within that margin. Signs are counted likewise. A percentage is null where the mean size is within the margin. Agreement between methods doesn't show that they're right.", "quantities": [{"quantity": "the monoclinic (P2₁/c) phase's energy over that of the polar phase in the film's named orientation, in meV per formula unit"}, {"quantity": "the tetragonal (P4₂/nmc) phase's energy over that of the polar phase in the film's named orientation, in meV per formula unit"}, {"quantity": "the best-oriented polar phase's energy over that of the polar phase in the film's named orientation, in meV per formula unit"}, {"quantity": "the polar phase's gap, in eV", "methods_and_checks": ["DFT, from structures that the learned potential PET-MAD proposed. Each semilocal functional has its own relaxations, and any other method is a single point on those of r²SCAN+rVV10. A film is a bulk cell, strained from its own composition's stress-free polar phase. The gap counts a defect's level. The nearest checks against measurements follow. The HSE06 gap, against a film of Hf0.5Zr0.5O2: 6% too high on 1 value (mark 10%). This met our marks."], "agreement": {"margin": 0.03, "all methods": {"on_each_pair's_order": {"agree": 0, "disagree": 0, "too_close_to_tell": 3}}, "r²SCAN against r²SCAN+rVV10": {"on_each_pair's_order": {"agree": 2, "disagree": 0, "too_close_to_tell": 1}, "mean_difference": 0.0567, "mean_absolute_difference_as_percent_of_the_mean_size": 1.5}, "PBEsol against r²SCAN+rVV10": {"on_each_pair's_order": {"agree": 0, "disagree": 0, "too_close_to_tell": 3}, "mean_difference": -0.43, "mean_absolute_difference_as_percent_of_the_mean_size": 11.1}, "LDA against r²SCAN+rVV10": {"on_each_pair's_order": {"agree": 1, "disagree": 0, "too_close_to_tell": 2}, "mean_difference": -0.437, "mean_absolute_difference_as_percent_of_the_mean_size": 11.3}, "HSE06 against r²SCAN+rVV10": {"on_each_pair's_order": {"agree": 1, "disagree": 0, "too_close_to_tell": 2}, "mean_difference": 1.11, "mean_absolute_difference_as_percent_of_the_mean_size": 28.8}}}, {"quantity": "the barrier to uniform reversal by the tetragonal structure, in meV per formula unit"}, {"quantity": "the barrier to uniform reversal across the cation planes, in meV per formula unit"}, {"quantity": "the barrier on the lowest free path found, in meV per formula unit"}, {"quantity": "the polarisation that reverses by the tetragonal structure, in μC/cm²", "methods_and_checks": ["DFT, from structures that the learned potential PET-MAD proposed. Each semilocal functional has its own relaxations, and any other method is a single point on those of r²SCAN+rVV10. A film is a bulk cell, strained from its own composition's stress-free polar phase. The nearest checks against measurements follow, for r²SCAN+rVV10. The polarisation by the tetragonal route, against spontaneous ones inferred from Y-doped HfO2 films: 12% off on 3 values (mark 20%). This met our marks. That polarisation, against √3 times the remanent one of (111) HfO2 films with Ce, Y or Zr: 2.1 times as large on 5 values (mark 20%); the changes are 46% off; 2 of 2 go the right way. This missed our marks. A remanent value counts only the part of a film that is polar and switches."], "agreement": {"margin": 0.3, "all methods": {"on_each_pair's_order": {"agree": 3, "disagree": 0}}, "r²SCAN against r²SCAN+rVV10": {"on_each_pair's_order": {"agree": 3, "disagree": 0}, "mean_difference": -2.07, "mean_absolute_difference_as_percent_of_the_mean_size": 4.2}, "PBEsol against r²SCAN+rVV10": {"on_each_pair's_order": {"agree": 3, "disagree": 0}, "mean_difference": 0.6, "mean_absolute_difference_as_percent_of_the_mean_size": 1.2}, "LDA against r²SCAN+rVV10": {"on_each_pair's_order": {"agree": 3, "disagree": 0}, "mean_difference": 2.4, "mean_absolute_difference_as_percent_of_the_mean_size": 4.9}}}, {"quantity": "the polarisation that reverses across the cation planes, in μC/cm²", "methods_and_checks": ["DFT, from structures that the learned potential PET-MAD proposed. Each semilocal functional has its own relaxations, and any other method is a single point on those of r²SCAN+rVV10. A film is a bulk cell, strained from its own composition's stress-free polar phase. The nearest checks against measurements follow, for r²SCAN+rVV10. The polarisation by the tetragonal route, against spontaneous ones inferred from Y-doped HfO2 films: 12% off on 3 values (mark 20%). This met our marks. That polarisation, against √3 times the remanent one of (111) HfO2 films with Ce, Y or Zr: 2.1 times as large on 5 values (mark 20%); the changes are 46% off; 2 of 2 go the right way. This missed our marks. A remanent value counts only the part of a film that is polar and switches."], "agreement": {"margin": 0.3, "all methods": {"on_each_pair's_order": {"agree": 2, "disagree": 0, "too_close_to_tell": 1}}, "r²SCAN against r²SCAN+rVV10": {"on_each_pair's_order": {"agree": 3, "disagree": 0}, "mean_difference": 1.4, "mean_absolute_difference_as_percent_of_the_mean_size": 2.1}, "PBEsol against r²SCAN+rVV10": {"on_each_pair's_order": {"agree": 3, "disagree": 0}, "mean_difference": -0.233, "mean_absolute_difference_as_percent_of_the_mean_size": 0.3}, "LDA against r²SCAN+rVV10": {"on_each_pair's_order": {"agree": 2, "disagree": 0, "too_close_to_tell": 1}, "mean_difference": 0.0, "mean_absolute_difference_as_percent_of_the_mean_size": 0.8}}}]}